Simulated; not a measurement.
{"formula": "Cs2PbMnBr6", "space_group": "P-3m1", "property": "magnetic ordering temperature, exchange couplings and magnons", "method": {"name": "r²SCAN+U+rVV10 (U = 1.7 eV on Mn) fit to collinear orders' energies, with a classical Monte Carlo", "program": "The DFT code and UppASD 6.0.2", "known_error": "On oxides and fluorides with a U it was mostly too low, and came within a quarter of the measured ordering temperature for 7 of 9 in our first test but only 1 of 11 in a second, where it gave 0.1 to 2 times the measured one, and it was far too high for a ferromagnetic iodide."}, "notes": ["These values belong to the calculated collinear order, which may well not be the real one, and another order would have others.", "The couplings are from the energies of collinear orders, with the relaxed crystal held. 10 runs were made, in cells of up to 40 atoms. The k-meshes have 9 to 18 points.", "The model leaves out anisotropy, which can hold a collinear order against a small gain.", "The Curie–Weiss temperature is much rougher than an ordering temperature, and can have the wrong sign where couplings compete.", "A coupling's neighbours are the number of such pairs that an atom of its first site has, on average.", "With the same couplings, quantum spins S would have mean-field and Curie–Weiss temperatures (S + 1)/S times as large as these classical ones.", "With a U the couplings and magnons may still be too strong. Classical spins order too low, which can hide that in the temperature.", "The values leave out spin–orbit coupling.", "The remaining notes are on the crystal's structure and ground state.", "In our tests on five chlorides and bromides, the gap in r²SCAN with a U was up to 1.5 eV too narrow.", "With spin–orbit coupling a gap in r²SCAN+U+rVV10 is usually too narrow, so it needn't be nearer the real one than the gap without.", "r²SCAN+U+rVV10 can choose the wrong magnetic order, or give one to a crystal that really has none."], "caution": "Some of these results are doubtful; see the notes after them.", "values": {"neel_temperature_K": null, "mean_field_temperature_K": null, "curie_weiss_temperature_K": -6.3, "model_keeps_the_order": false, "magnon_bandwidth_meV": null, "mean_spins_with_what_they_induce_μB": {"Mn": 5.0}, "chief_couplings": [{"pair": "Mn–Mn", "distance_Å": 7.04, "neighbours": 2, "spins": "opposed", "J_meV": -0.11}, {"pair": "Mn–Mn", "distance_Å": 7.68, "neighbours": 6, "spins": "67% opposed", "J_meV": -0.23}]}, "structure": {"cell": {"a": 7.679, "c": 7.043}, "sites": [["Cs", "2d", "1/3", "2/3", 0.2754], ["Pb", "1a", 0, 0, 0], ["Mn", "1b", 0, 0, 0.5], ["Br", "6i", 0.1682, 0.8318, 0.72]], "relaxed_in": "r²SCAN+U+rVV10 (U = 1.7 eV on Mn)", "starting_structure": "a calculated one from the Alexandria database"}, "ground_state": {"method": "r²SCAN+U+rVV10", "program": "dft", "energy_above_hull_meV_per_atom": 36, "magnetic_order": "antiferromagnetic"}, "notes_on_the_results": {"notes": ["They are fitted to E = −Σ J e·e over pairs of unit vectors, so a positive J favours parallel spins. There are 2 couplings, out to 7.7 Å, which take in those of longer bonds. The fit misses the energies by 0.00 meV per spin, where those energies span 1.2 meV per spin.", "All of one atom's couplings add up to: Mn +0.69 meV. In such a sum each counts as positive where it favours this order. In the model, parallel spins lie 1.2 meV per spin above this order, with the structure held.", "Cooled in UppASD, the model ends in a spiral or canted state, 0.12 meV per spin below this order. That gain is 25.1% of the cooled state's energy. In that state the Mn–Mn pairs at 7.68 Å that are parallel in this order have a mean cosine of −0.50, and the Mn–Mn pairs at 7.68 Å that are opposed in this order have a mean cosine of −0.50.", "In a classical Monte Carlo (UppASD) the cooled state orders at 2.0 K, against 3.6 K in mean field. Since that state isn't the collinear order that was calculated, neither of its temperatures is given as a value.", "The remaining notes are on the crystal's structure and ground state.", "The spins lie 7.0 Å or more apart and hardly couple, so they would be paramagnetic at all but the lowest temperatures."]}, "run_times": {"this_property": ["r²SCAN+U+rVV10 single point, 8 runs (spin-polarised): from 7 s (40 atoms, 9 k-points) to 42 s (40 atoms, 12 k-points) on 16 vCPUs, summing to 2.0 min.", "r²SCAN+U+rVV10 single point, 2 runs (20 atoms, 18 k-points, spin-polarised): 22 s each on 4 vCPUs (Intel Xeon).", "UppASD, classical Heisenberg Monte Carlo temperature scan with the model's ground state (2 spins and 8 couplings per cell, supercells of some thousands of spins): 28 s on 16 vCPUs (AMD EPYC).", "Together these used 43 vCPU-minutes."]}}